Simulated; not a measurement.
{"formula": "TlZnVF6", "space_group": "Imma", "property": "magnetic ordering temperature, exchange couplings and magnons", "method": {"name": "r²SCAN+U (U = 1 eV on V) fit to collinear orders' energies, with a classical Monte Carlo", "program": "The DFT code and UppASD 6.0.2", "known_error": "On oxides and fluorides with a U it was mostly too low, and came within a quarter of the measured ordering temperature for 7 of 9 in our first test but only 1 of 11 in a second, where it gave 0.1 to 2 times the measured one, and it was far too high for a ferromagnetic iodide."}, "notes": ["These values belong to the calculated collinear order, which may well not be the real one, and another order would have others.", "The couplings are from the energies of collinear orders, with the relaxed crystal held. 14 runs were made, in cells of up to 36 atoms. The k-meshes have 24 to 45 points.", "The magnons are from linear spin-wave theory without anisotropy.", "The Curie–Weiss temperature is much rougher than an ordering temperature, and can have the wrong sign where couplings compete.", "A coupling's neighbours are the number of such pairs that an atom of its first site has, on average.", "With the same couplings, quantum spins S would have mean-field and Curie–Weiss temperatures (S + 1)/S times as large as these classical ones.", "With a U the couplings and magnons may still be too strong. Classical spins order too low, which can hide that in the temperature.", "The values leave out spin–orbit coupling.", "The remaining notes are on the crystal's structure and ground state.", "In our tests on five chlorides and bromides, the gap in r²SCAN with a U was up to 1.5 eV too narrow. We have tested no fluoride, whose gap may be several eV too narrow.", "r²SCAN+U can choose the wrong magnetic order, or give one to a crystal that really has none."], "structure": {"cell": {"a": 7.184, "b": 7.465, "c": 10.368}, "sites": [["Tl", "4e", 0, 0.25, 0.5876], ["Zn", "4c", 0.25, 0.25, 0.25], ["V", "4a", 0, 0, 0], ["F", "4e", 0, 0.25, 0.3295], ["F", "4e", 0, 0.25, 0.9367], ["F", "16j", 0.1927, 0.0507, 0.1222]], "relaxed_in": "r²SCAN+U (U = 1 eV on V)", "starting_structure": "a calculated one from the Alexandria database"}, "values": {"neel_temperature_K": 1.9, "mean_field_temperature_K": 6.9, "curie_weiss_temperature_K": -6.9, "model_keeps_the_order": true, "magnon_bandwidth_meV": 1.8, "fastest_magnon_speed_km_per_s": 0.99, "slowest_magnon_speed_km_per_s": 0.2, "mean_spins_with_what_they_induce_μB": {"V": 2.0}, "chief_couplings": [{"pair": "V–V", "distance_Å": 3.73, "neighbours": 2, "spins": "opposed", "J_meV": -0.86}, {"pair": "V–V", "distance_Å": 6.31, "neighbours": 4, "spins": "opposed", "J_meV": -0.02}]}, "ground_state": {"method": "r²SCAN+U", "program": "dft", "energy_above_hull_meV_per_atom": 14, "magnetic_order": "antiferromagnetic"}, "notes_on_the_results": {"notes": ["They are fitted to E = −Σ J e·e over pairs of unit vectors, so a positive J favours parallel spins. There are 6 couplings, out to 7.5 Å, which take in those of longer bonds. Of the couplings, 4 are too small to tell from none, and taken as none. The fit misses the energies by 0.01 meV per spin, where those energies span 1.8 meV per spin.", "All of one atom's couplings add up to: V +1.79 meV. In such a sum each counts as positive where it favours this order. In the model, parallel spins lie 1.8 meV per spin above this order, with the structure held.", "In the model this order is stable against every small turn, so no spiral, canting or other order lies lower."]}, "run_times": {"this_property": ["r²SCAN+U single point, 2 runs (18 atoms, 45 k-points, spin-polarised): 32 to 38 s each on 4 vCPUs (Intel Xeon).", "r²SCAN+U single point, 12 runs (36 atoms, 24 k-points, spin-polarised): 11 to 56 s each on 16 vCPUs, summing to 5.3 min.", "UppASD, classical Heisenberg Monte Carlo temperature scan with the model's ground state and spin waves (2 spins and 6 couplings per cell, supercells of some thousands of spins): 14 s on 16 vCPUs (Intel Xeon).", "Together these used 93 vCPU-minutes."]}}